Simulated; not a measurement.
{"material": "amorphous SiO₂/largely crystalline HfO₂ with an oxide layer of 50% Ca and 50% Pb", "family": "dipole layers between amorphous silica and largely crystalline hafnia", "design": {"dopant": "Ca", "codopant": "Pb", "share": 50}, "added_cations_1e14_per_cm2": {"Ca": 3.63, "Pb": 3.63}, "method": "Learned potentials made this structure. NEP89 quenched the two films, and PET-MAD relaxed them, and then, with every mass set to 25 u, melted the middle of the stack at 5000 K, held it at 3200 K for 4.5 ps, cooled it to 1400 K in 9 ps and then to 100 K, and relaxed it. r²SCAN at 500 eV (PAW, Γ point, dipole correction) then relaxed it for up to 12 steps, towards 0.12 eV/Å. Atoms tagged 0 stayed where the potentials put them, and those tagged 2 moved as one body. The undoped stacks' and crystalline oxides' values were calculated beforehand in the DFT code, with the same PAW files. A threshold shift is the vacuum step of a blank, which is the same stack with a layer of HfO₂, less this stack's.", "check_against_measurements": "This method missed its check: for six elements, differences between mean shifts were 0.32 V off, where 0.25 was allowed and predicting no change gives 0.44. That supports a large change's direction, and not its size. The other quantities are unchecked. No measured shift was compared for Ca. No measured shift was compared for Pb.", "limits": "There is no silicon channel, gate metal or fixed charge, and the layer was put at the interface by hand. The potentials have no explicit long-range electrostatics. PET-MAD's energies favour large dipoles more than r²SCAN's do, so it probably exaggerates differences between layers. The slab's free faces can set its gap. The melt's height is fixed by an assumed volume for each oxide, which the added thickness mostly repeats.", "note": "This is one small glass. Its step scatters from glass to glass by 0.6 to 1.2 V, depending on the layer, so only the mean of many is a prediction. A state's shares are as the DFT code divides it among the atoms, and another division would give other shares.", "zero_of_the_shifts": "The blank only adds HfO₂ to HfO₂, which should shift nothing, yet its vacuum step lies 0.26 ± 0.05 V from that of the stack with no layer, for an unknown cause. So the zero of these shifts is unsure by about that much, and those from the blank were mostly more negative than the measured ones.", "threshold_shift_of_all_cells_V": {"mean": -0.841, "standard_error": 0.073, "cells": 128, "mean_from_the_stack_with_no_layer": -0.576}, "r2SCAN": {"vacuum_step_hafnia_less_silica_eV": 0.393, "slab_gap_eV": 3.003, "highest_filled_state_shares": {"Si": 0.01, "O": 0.82, "Hf": 0.03, "Pb": 0.13, "Ca": 0.01}, "lowest_empty_state_shares": {"Si": 0.35, "O": 0.5, "Hf": 0.01, "Pb": 0.13, "Ca": 0.0}, "threshold_shift_V": -1.789, "largest_force_left_eV_per_angstrom": 0.155, "dopants": {"Ca": {"effective_coordination_number": 5.04, "oxygen_bond_angstrom": 2.296, "share_of_its_oxygens_on_Si": 0.22, "share_of_its_oxygens_on_Hf": 0.89}, "Pb": {"effective_coordination_number": 3.85, "oxygen_bond_angstrom": 2.372, "share_of_its_oxygens_on_Si": 0.47, "share_of_its_oxygens_on_Hf": 0.53}}, "Si_O_Si_bridges": 43, "oxygens_on_one_Si": 9, "O_O_bonds": 0}, "structure_from_the_learned_potentials": {"cell_angstrom": [10.5, 10.5, 29.0], "elements": "Si O O Si O O O O O O O O O O Si O O O O Si O Si O Si O O O Si O O Si O Si Si O O O O O Si O O Si Si Si Si Si O O O O O O Si Si O O O Si Si Si Si O O O O O O Si Si O O O O Hf O O Hf Hf O O Hf O O O O O Hf Hf O O Hf Hf O O Hf O O O O O Hf O O O Hf Hf Hf O O Hf O O O Hf O O O O O O O O Hf O Hf Hf Hf Hf O O O O O O O O Hf Hf Hf Hf O O O Pb Ca O Pb O O Ca O Pb O Pb O O Ca Ca O", "tags": "1001111100110100100000001010110110011001000101000001100100111100111110012212212222211111122211212111212122211212122211221122112121112212122211111111111111111111", "positions_angstrom": [[5.452, 5.098, 9.879], [6.033, 1.217, 6.285], [3.886, 8.082, 8.601], [3.151, 3.89, 11.728], [0.405, 1.448, 11.673], [0.824, 6.462, 12.111], [0.345, 0.04, 9.288], [6.874, 4.541, 10.427], [4.447, 2.524, 8.011], [1.002, 2.716, 5.248], [3.035, 2.272, 12.267], [9.372, 4.796, 11.63], [8.086, 0.843, 7.97], [1.52, 8.088, 9.768], [3.244, 1.565, 8.541], [6.092, 9.52, 7.817], [1.606, 4.134, 11.259], [9.304, 9.105, 8.019], [6.905, 5.936, 6.013], [1.547, 9.244, 5.852], [5.449, 5.414, 8.264], [9.769, 4.477, 8.48], [0.288, 3.91, 7.38], [2.596, 6.413, 5.975], [7.99, 2.675, 11.941], [10.462, 9.365, 5.572], [8.631, 0.296, 10.354], [6.982, 0.121, 6.987], [3.578, 4.734, 13.003], [4.213, 4.226, 10.476], [2.14, 1.703, 5.863], [6.447, 6.77, 16.573], [6.012, 7.945, 11.038], [4.805, 9.402, 8.788], [7.857, 9.764, 5.919], [8.98, 3.394, 9.433], [7.094, 7.993, 12.112], [8.753, 5.523, 7.79], [1.642, 5.239, 5.377], [2.022, 1.391, 11.315], [5.622, 3.816, 6.112], [9.032, 7.354, 5.956], [8.516, 5.862, 6.226], [8.288, 3.844, 10.869], [4.952, 2.414, 6.461], [9.658, 0.336, 11.631], [9.152, 8.893, 6.384], [4.192, 6.049, 5.955], [2.104, 0.169, 5.311], [2.278, 7.878, 5.27], [9.487, 4.816, 5.365], [2.556, 1.993, 9.904], [10.419, 9.371, 11.556], [5.515, 5.344, 6.628], [2.284, 7.912, 8.352], [5.434, 9.253, 10.314], [2.138, 6.531, 7.53], [2.01, 1.713, 7.499], [9.219, 0.008, 8.86], [1.046, 9.499, 10.377], [0.403, 5.256, 11.149], [7.765, 7.695, 16.287], [3.814, 0.082, 8.379], [1.738, 9.137, 7.455], [0.16, 5.39, 9.53], [8.741, 0.422, 12.947], [5.311, 6.614, 10.558], [2.302, 10.277, 11.097], [8.097, 1.92, 13.401], [0.465, 4.179, 5.79], [3.65, 2.209, 5.513], [8.829, 6.636, 15.58], [7.304, 10.148, 23.686], [2.056, 3.137, 23.703], [7.627, 8.356, 19.662], [2.057, 10.141, 23.691], [4.5, 6.634, 23.752], [2.268, 8.346, 19.569], [5.929, 3.137, 22.212], [9.744, 3.141, 23.749], [7.304, 3.144, 23.679], [0.684, 10.142, 22.219], [9.746, 6.644, 23.743], [3.365, 2.946, 19.333], [3.765, 5.104, 17.97], [8.763, 1.32, 17.924], [8.722, 10.051, 19.699], [4.917, 10.079, 18.304], [2.351, 5.012, 19.647], [2.056, 6.644, 23.702], [4.5, 3.132, 23.747], [0.686, 3.143, 22.228], [4.97, 3.221, 18.222], [8.641, 3.097, 19.901], [10.069, 4.892, 21.934], [5.086, 6.692, 18.345], [2.092, 8.389, 21.74], [0.87, 10.146, 20.07], [3.681, 8.258, 17.934], [4.111, 3.184, 16.306], [7.341, 8.391, 21.734], [2.489, 4.522, 16.39], [10.067, 8.393, 21.928], [1.036, 6.655, 20.045], [2.096, 4.894, 21.746], [8.599, 8.392, 23.316], [3.348, 1.384, 23.325], [7.525, 1.429, 19.608], [5.974, 1.422, 18.07], [7.342, 4.899, 21.73], [2.036, 1.403, 19.661], [4.499, 10.134, 23.75], [8.691, 6.675, 19.749], [9.745, 10.142, 23.742], [8.595, 1.392, 23.313], [7.339, 1.392, 21.728], [7.517, 8.8, 15.117], [6.182, 6.595, 20.031], [10.068, 1.395, 21.929], [4.813, 1.385, 21.928], [3.539, 6.697, 19.86], [8.583, 8.389, 17.58], [4.818, 4.888, 21.937], [3.348, 8.384, 23.325], [1.002, 3.163, 20.125], [7.706, 4.849, 19.585], [8.596, 4.892, 23.317], [10.113, 10.168, 18.175], [5.93, 10.138, 22.217], [6.104, 3.111, 20.059], [6.162, 10.238, 20.105], [1.0, 8.595, 17.963], [2.092, 1.396, 21.74], [4.816, 8.386, 21.934], [9.244, 2.386, 14.462], [7.306, 6.643, 23.696], [10.022, 10.355, 16.088], [0.687, 6.642, 22.225], [5.935, 6.638, 22.222], [3.351, 4.885, 23.33], [0.434, 1.479, 15.377], [8.828, 4.812, 17.858], [2.327, 6.105, 15.288], [3.356, 10.306, 19.507], [9.016, 7.908, 13.598], [4.188, 1.58, 14.742], [6.666, 1.844, 14.121], [2.77, 6.764, 13.257], [2.022, 0.744, 14.615], [6.148, 8.524, 18.283], [10.212, 3.168, 18.224], [1.263, 4.956, 17.969], [7.497, 0.444, 16.039], [1.024, 3.236, 16.008], [2.542, 9.067, 16.013], [4.344, 10.465, 16.396], [1.027, 1.181, 17.899], [10.18, 6.616, 18.015], [7.575, 4.798, 16.137], [6.251, 4.752, 18.073]]}, "structure_after_r2SCAN": {"cell_angstrom": [10.5, 10.5, 29.0], "elements": "Si O O Si O O O O O O O O O O Si O O O O Si O Si O Si O O O Si O O Si O Si Si O O O O O Si O O Si Si Si Si Si O O O O O O Si Si O O O Si Si Si Si O O O O O O Si Si O O O O Hf O O Hf Hf O O Hf O O O O O Hf Hf O O Hf Hf O O Hf O O O O O Hf O O O Hf Hf Hf O O Hf O O O Hf O O O O O O O O Hf O Hf Hf Hf Hf O O O O O O O O Hf Hf Hf Hf O O O Pb Ca O Pb O O Ca O Pb O Pb O O Ca Ca O", "tags": "1001111100110100100000001010110110011001000101000001100100111100111110012212212222211111122211212111212122211212122211221122112121112212122211111111111111111111", "positions_angstrom": [[5.448, 5.166, 9.896], [6.033, 1.217, 6.285], [3.886, 8.082, 8.601], [3.105, 3.982, 11.754], [0.321, 1.538, 11.563], [0.737, 6.525, 12.022], [0.33, 0.053, 9.27], [6.895, 4.635, 10.361], [4.447, 2.524, 8.011], [1.002, 2.716, 5.248], [2.908, 2.353, 12.285], [9.368, 4.693, 11.6], [8.086, 0.843, 7.97], [1.533, 8.137, 9.773], [3.244, 1.565, 8.541], [6.092, 9.52, 7.817], [1.592, 4.201, 11.2], [9.304, 9.105, 8.019], [6.905, 5.936, 6.013], [1.547, 9.244, 5.852], [5.449, 5.414, 8.264], [9.769, 4.477, 8.48], [0.288, 3.91, 7.38], [2.596, 6.413, 5.975], [7.809, 2.63, 11.73], [10.462, 9.365, 5.572], [8.6, 0.266, 10.336], [6.982, 0.121, 6.987], [3.452, 4.834, 13.044], [4.224, 4.298, 10.539], [2.14, 1.703, 5.863], [5.402, 7.199, 16.405], [5.982, 8.022, 11.11], [4.805, 9.402, 8.788], [7.857, 9.764, 5.919], [8.955, 3.378, 9.366], [7.028, 8.101, 12.212], [8.753, 5.523, 7.79], [1.642, 5.239, 5.377], [1.945, 1.472, 11.279], [5.622, 3.816, 6.112], [9.032, 7.354, 5.956], [8.516, 5.862, 6.226], [8.252, 3.842, 10.79], [4.952, 2.414, 6.461], [9.619, 0.389, 11.616], [9.152, 8.893, 6.384], [4.192, 6.049, 5.955], [2.104, 0.169, 5.311], [2.278, 7.878, 5.27], [9.487, 4.816, 5.365], [2.575, 2.033, 9.895], [10.397, 9.434, 11.578], [5.515, 5.344, 6.628], [2.284, 7.912, 8.352], [5.413, 9.294, 10.313], [2.138, 6.531, 7.53], [2.01, 1.713, 7.499], [9.21, 0.005, 8.862], [1.022, 9.535, 10.398], [0.346, 5.277, 11.132], [6.729, 8.111, 16.209], [3.814, 0.082, 8.379], [1.738, 9.137, 7.455], [0.119, 5.416, 9.512], [8.653, 0.525, 12.89], [5.346, 6.683, 10.556], [2.252, 10.356, 11.117], [7.69, 1.9, 13.187], [0.465, 4.179, 5.79], [3.65, 2.209, 5.513], [7.879, 7.064, 15.637], [6.216, 10.528, 23.548], [0.968, 3.516, 23.566], [6.542, 8.726, 19.552], [0.968, 10.521, 23.554], [3.411, 7.014, 23.615], [1.186, 8.71, 19.433], [4.84, 3.517, 22.074], [8.655, 3.52, 23.612], [6.215, 3.524, 23.542], [-0.405, 10.522, 22.082], [8.657, 7.024, 23.606], [2.294, 3.238, 19.16], [2.729, 5.414, 17.924], [7.759, 1.658, 17.79], [7.641, 10.426, 19.605], [3.873, 10.45, 18.204], [1.251, 5.38, 19.511], [0.967, 7.024, 23.564], [3.411, 3.511, 23.61], [-0.403, 3.523, 22.091], [3.947, 3.582, 18.142], [7.572, 3.459, 19.754], [8.98, 5.271, 21.796], [4.01, 7.05, 18.246], [1.004, 8.769, 21.602], [-0.23, 10.526, 19.902], [2.615, 8.612, 17.814], [3.154, 3.517, 16.198], [6.252, 8.771, 21.597], [1.559, 4.857, 16.279], [8.978, 8.773, 21.79], [-0.045, 7.017, 19.9], [1.007, 5.274, 21.609], [7.51, 8.772, 23.179], [2.26, 1.764, 23.187], [6.49, 1.775, 19.472], [4.931, 1.781, 17.957], [6.254, 5.279, 21.593], [0.948, 1.764, 19.521], [3.41, 10.514, 23.612], [7.607, 7.049, 19.62], [8.657, 10.522, 23.605], [7.507, 1.772, 23.176], [6.25, 1.772, 21.59], [6.606, 9.202, 15.004], [5.104, 6.962, 19.915], [8.979, 1.775, 21.792], [3.724, 1.765, 21.79], [2.458, 7.071, 19.727], [7.504, 8.814, 17.52], [3.729, 5.268, 21.799], [2.259, 8.764, 23.188], [-0.072, 3.539, 19.959], [6.632, 5.218, 19.463], [7.507, 5.271, 23.179], [9.018, 10.474, 18.056], [4.841, 10.517, 22.08], [5.042, 3.521, 19.926], [5.083, 10.612, 19.97], [-0.058, 8.928, 17.811], [1.004, 1.776, 21.602], [3.727, 8.765, 21.797], [8.502, 2.554, 14.418], [6.217, 7.023, 23.558], [8.961, 10.572, 15.931], [-0.402, 7.022, 22.087], [4.846, 7.018, 22.084], [2.262, 5.265, 23.192], [-0.408, 1.724, 15.478], [7.754, 5.172, 17.734], [1.701, 6.386, 15.102], [2.262, 10.675, 19.344], [8.629, 8.592, 14.037], [3.148, 1.857, 14.707], [6.184, 1.598, 13.596], [2.579, 6.907, 13.195], [1.091, 0.966, 14.572], [5.067, 8.872, 18.174], [9.137, 3.548, 18.071], [0.225, 5.345, 17.784], [6.486, 0.841, 15.804], [0.15, 3.587, 15.804], [1.619, 9.264, 15.857], [3.367, 10.724, 16.244], [-0.019, 1.513, 17.67], [9.105, 6.965, 17.9], [6.509, 5.254, 16.017], [5.195, 5.161, 17.926]]}, "run_times": ["melt and quench of 2 cells with the learned potential PET-MAD, 64 runs (160 atoms): 2,418 to 5,605 s each on 4 vCPUs (AMD EPYC, Intel Xeon).", "r²SCAN relaxation, 128 runs (160 atoms): 101 to 1,026 s each on 16 vCPUs (AMD EPYC, Intel Xeon).", "HSE06 single point, 4 runs (160 atoms): 413 to 654 s each on 16 vCPUs (AMD EPYC)."]}